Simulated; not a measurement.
{"formula": "FeSO3", "space_group": "Pnma", "property": "relaxed structure and formation energy", "method": {"name": "r²SCAN+U (U = 2.5 eV on Fe)", "program": "dft", "known_error": "On oxides and halides with a U in our tests, it missed measured formation enthalpies by 0.03 eV per atom and volumes by 1% on average. Its competing phases and elements may have used any of our builds. Put on one zero, their energies agreed within 0.13 meV per atom in nine of ten, but about one magnetic run in fifty ended in another state."}, "notes": ["A learned potential took the relaxation's first steps, and DFT finished it. No distortion of lower symmetry was looked for, except any that an order of spins or orbitals brings, so the crystal may be unstable against one.", "The hull is built from a list of measured and predicted phases of these elements, in the same method. Most of those were relaxed by a learned potential and then loosely by DFT, which in a few left the potential's cell as it was.", "The energies of the metals with a U, and of O₂, F₂ and Cl₂, each have a shift that is fitted to measured formation enthalpies.", "A label such as O1 counts that element's sites, in the structure's order.", "The formation energy is relative to Fe's fitted energy, orthorhombic S₈ and O₂'s fitted energy.", "In our tests on oxides, the gap in r²SCAN with a U missed measured ones by 0.5 eV on average, and was about as often too wide as too narrow.", "r²SCAN+U can choose the wrong magnetic order, or give one to a crystal that really has none."], "caution": "Some of these results are doubtful; see the notes after them.", "structure": {"cell": {"a": 6.104, "b": 7.612, "c": 4.868}, "sites": [["Fe", "4a", 0, 0, 0], ["S", "4c", 0.0568, 0.25, 0.4815], ["O", "4c", 0.0813, 0.25, 0.7983], ["O", "8d", 0.1897, 0.0883, 0.3837]], "relaxed_in": "r²SCAN+U (U = 2.5 eV on Fe)", "before_relaxation": {"source": "a calculated one from the Open Quantum Materials Database", "space_group": "Pnma", "cell": {"a": 6.056, "b": 7.567, "c": 4.854}, "sites": [["Fe", "4a", 0, 0, 0], ["S", "4c", 0.0514, 0.25, 0.4796], ["O", "4c", 0.0842, 0.25, 0.7985], ["O", "8d", 0.1854, 0.0869, 0.3773]]}}, "values": {"formation_energy_eV_per_atom": -1.419, "energy_above_hull_meV_per_atom": 105, "band_gap_eV": 3.2, "gap_is_direct": false, "least_direct_gap_eV": 3.39, "density_g_per_cm3": 3.99, "volume_Å3_per_atom": 11.31, "magnetic_order": "antiferromagnetic", "kind_of_order_is_decided_in_this_method": true, "net_moment_μB_per_formula_unit": 0.0, "dimensions_of_bonding": 3, "is_polar": false, "nearest_neighbours_Å": {"S–O": 1.55, "Fe–O": 2.09}, "neighbours": {"Fe": "6 O (2 at 2.09, 2 at 2.20 and 2 at 2.30 Å) [FeO₆ octahedron, uneven bonds, angles 82 to 98°]", "S": "3 O at 1.55 Å", "O1": "1 S at 1.55 Å and 2 Fe at 2.20 Å", "O2": "1 S at 1.55 Å and 2 Fe at 2.09 and 2.30 Å"}, "shortest_distances_of_other_pairs_Å": {"Fe–Fe": 3.81}, "lowest_mixture_of_other_formulas": [{"formula": "FeSO4", "space_group": "Cmcm", "share_of_atoms": 0.885, "formation_energy_eV_per_atom": -1.642, "structure_is_from": "the Materials Project"}, {"formula": "Fe7S8", "space_group": "C2", "share_of_atoms": 0.098, "formation_energy_eV_per_atom": -0.434, "structure_is_from": "the Materials Project"}, {"formula": "Fe2O3", "space_group": "R-3c", "share_of_atoms": 0.016, "formation_energy_eV_per_atom": -1.703, "structure_is_from": "the Materials Project"}], "energy_above_that_mixture_meV_per_atom": 105}, "measured": ["Measured on FeSO3 (R-3): volume 12.26 Å³/atom (diffraction)."], "notes_on_the_results": {"notes": ["Through its 6 O, Fe shares corners with 6 Fe (Fe–O–Fe 120 to 126°) and 6 S. Through its 3 O, S shares corners with 6 Fe.", "Another structure of this formula, a measured one (COD 2106264) in space group R-3, lies 20 meV per atom below the crystal. That structure has a formation energy of −1.440 eV per atom and 12.3 Å³ per atom, and is listed with 30 atoms in its primitive cell. On its own mesh of k-points, that structure's gap is 3.3 eV in r²SCAN+U (a full calculation may find another magnetic order, and a gap that differs by about 1 eV).", "Occupations of the d shells' natural orbitals, out of 1 for each spin, with U = 2.5 eV on Fe: Fe, majority 1.00 × 3, 0.99 × 2 and minority 0.99, 0.12, 0.07, 0.03, 0.02.", "The electrons with a U may settle in several states, and this is the lowest that a search found in this cell.", "The band gap is indirect, from Γ to the zone-boundary point k = (0, 0.5, 0.5). The least direct gap lies at Γ. Here k is in the reciprocal axes of the conventional cell."]}, "run_times": {"relaxation_and_ground_state": ["The learned potential PET-OMat, first guess at the structure, which DFT may not use (20 atoms): 13 s on 4 vCPUs (AMD EPYC).", "r²SCAN+U single point, 14 runs (20 atoms): from 9 s (54 k-points, light settings) to 31 s (54 k-points, spin-polarised) on 4 vCPUs (AMD EPYC), summing to 5.1 min.", "r²SCAN+U single point, 15 runs (spin-polarised): from 9 s (40 atoms, 3×3×3 k-mesh, light settings) to 27 s (20 atoms, 160 k-points) on 16 vCPUs (AMD EPYC), summing to 3.8 min.", "r²SCAN+U search for the lowest filling of the orbitals, 2 runs (20 atoms, 12 k-points, spin-polarised, light settings): 27 s to 2.2 min each on 4 vCPUs (AMD EPYC).", "r²SCAN+U relaxation (20 atoms, 54 k-points, spin-polarised, 8 steps): 28 s on 16 vCPUs (AMD EPYC).", "r²SCAN+U single point with band energies, 2 runs (20 atoms, 160 k-points, spin-polarised): 19 s (bands at 20 k-points) and 25 s (bands at 100 k-points) on 16 vCPUs (AMD EPYC).", "Together these used 1.9 vCPU-hours."]}}